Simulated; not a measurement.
{"formula": "AlNpO3", "space_group": "R-3c", "property": "magnetic ground state among collinear orders", "method": {"name": "r²SCAN", "program": "dft", "known_error": "On compounds of Ce, Yb and the actinides in our tests, it told rightly whether a magnet has a net moment or is an antiferromagnet in 29 of 41, and gave moments to 30 of 43 that have no magnetic order."}, "notes": ["The moments are spins alone, and a site's is that within a sphere whose radius is about 0.4 of its atom's shortest bond.", "The values with spin–orbit coupling rest on a further run, with no atom moved and the spins started along c. All the others leave it out. A small change in an actinide's spin doesn't show that the coupling matters little.", "A partly filled 5f shell has several states in r²SCAN, and a calculation can end in one that is up to 0.1 eV per atom above the lowest, with another gap and another ranking of the magnetic orders.", "The moments on neptunium are the spins alone, without the orbital moment, which opposes the spin and is usually as large or larger. The real moments on neptunium, and their order, may be quite different, or they may vanish.", "The fillings of the 5f orbitals in these states weren't compared, so some of the difference between them may not be a coupling of the spins.", "r²SCAN puts the filled 5f levels of neptunium too high and the empty ones too low, so the real gap may be much wider than r²SCAN's, as it was by 1.5 to 2 eV in our tests of three dioxides.", "With spin–orbit coupling a gap in r²SCAN is usually too narrow, so it needn't be nearer the real one than the gap without."], "caution": "Some of these results are doubtful; see the notes after them.", "structure": {"cell": {"a": 5.319, "c": 12.973}, "sites": [["Al", "6b", 0, 0, 0], ["Np", "6a", 0, 0, 0.25], ["O", "18e", 0.4716, 0, 0.25]], "relaxed_in": "r²SCAN", "starting_structure": "a calculated one from the Open Quantum Materials Database"}, "values": {"magnetic_order": "antiferromagnetic", "kind_of_order_is_decided_in_this_method": true, "net_moment_μB_per_formula_unit": 0.0, "site_moments_μB": {"Np": [3.54, -3.54]}, "with_spin_orbit": {"sizes_of_spin_moments_μB": {"Np": 3.42}}, "without_it_on_the_same_k_points": {"sizes_of_spin_moments_μB": {"Np": 3.54}}, "list_of_orders": [{"order": "the ground state's order (spins opposed in half of the Np–Np pairs at 3.75 Å and half at 5.30 Å)", "energy_meV_per_magnetic_atom": -30}, {"order": "spins opposed in all of the Np–Np pairs at 3.75 Å and none at 5.30 Å", "energy_meV_per_magnetic_atom": -7.8}, {"order": "spins opposed in 2/3 of the Np–Np pairs at 3.75 Å and 2/3 at 5.30 Å", "energy_meV_per_magnetic_atom": -6.2}, {"order": "spins opposed in 1/3 of the Np–Np pairs at 3.75 Å and 2/3 at 5.30 Å", "energy_meV_per_magnetic_atom": -2.4}, {"order": "parallel spins", "energy_meV_per_magnetic_atom": 0}]}, "ground_state": {"method": "r²SCAN", "program": "dft", "energy_above_hull_meV_per_atom": 0}, "notes_on_the_results": {"notes": ["By their coarse meshes of k-points, the list's energies can be several meV off.", "Spins are opposed in half of the Np–Np pairs at 3.76 Å and in all at 5.30 Å. The spins form (001) layers 2.2 Å apart, two up and two down. The pairs that O bridges at over 140° are Np–O–Np at 5.30 Å (173°), all opposed; and Np–O–Np at 5.32 Å (180°), all parallel.", "This is the lowest state found from six collinear starts. The list's distances and energies, per Np, are from rougher runs with fewer k-points, on the structure relaxed from parallel spins. With the two compared states relaxed and with the full k-points, this state lies 32 meV per Np below parallel spins. The list leaves out further states, from −4.2 up."]}}